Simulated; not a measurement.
{"formula": "La5RhAu2", "space_group": "Pbam", "property": "plasma frequency and Fermi velocity", "method": {"name": "r²SCAN", "program": "The DFT code and BoltzTraP2 26.3.1", "known_error": "In our tests on 28 metals, its plasma frequencies missed the measured ones by 13% in the median and were mostly too high, most of all in the magnets Fe and FeSn, at 1.7 and 2.6 times the measured."}, "notes": ["BoltzTraP2 interpolated the bands from 3680 irreducible k-points. The sums over the Fermi surface are at 300 K, without spin–orbit coupling. The plasma frequency is Drude's, unscreened. All electrons are taken to have one mean free path λ, which isn't calculated. Correlations that make electrons heavier are left out."], "caution": "The crystal's structure or ground state is in some doubt; see the notes after the results.", "values": {"plasma_frequency_eV": 2.3, "rms_fermi_velocity_1e5_m_per_s": 2.49, "resistivity_times_mean_free_path_1e-16_ohm_m2": 25.3, "lowest_plasma_frequency_eV": 2.02, "highest_plasma_frequency_eV": 2.6, "resistivity_times_mean_free_path_along_best_axis_1e-16_ohm_m2": 20.1, "resistivity_times_mean_free_path_along_worst_axis_1e-16_ohm_m2": 32.9}, "structure": {"cell": {"a": 9.253, "b": 12.389, "c": 4.173}, "sites": [["La", "2a", 0, 0, 0], ["La", "4g", 0.144, 0.2946, 0], ["La", "4h", 0.1789, 0.5792, 0.5], ["Rh", "2c", 0, 0.5, 0], ["Au", "4h", 0.0746, 0.8226, 0.5]], "relaxed_in": "r²SCAN", "starting_structure": "a calculated one from the Alexandria database"}, "ground_state": {"method": "r²SCAN", "program": "dft", "energy_above_hull_meV_per_atom": 13, "magnetic_order": "none"}, "notes_on_the_results": {"notes": ["The plasma frequency is 2.60 eV along c, 2.24 along b and 2.02 along a, with a root mean square of 2.30. On their own k-mesh, these sums have 0.97 states per eV and atom at the Fermi level.", "The resistivity times λ is 20.1 × 10⁻¹⁶ Ω m² along c, 26.0 along b and 32.9 along a, with a harmonic mean of 25.3.", "The remaining notes are on the crystal's structure and ground state.", "The crystal lies 13 meV per atom above another structure of this formula, one built by analogy with a form of La₅RhSb₂, in space group Pnma."]}, "run_times": {"this_property": ["r²SCAN single point with band energies, 15 runs (16 atoms, 120 k-points): from 28 s (bands at 40 k-points) to 2.1 min (bands at 920 k-points) on 16 vCPUs (AMD EPYC), summing to 20 min.", "BoltzTraP2, band interpolation and Boltzmann transport, 5 runs (16 atoms): from 4 s (11 bands, 40 irreducible k-points) to 16 s (13 bands, 1,398 irreducible k-points) on 4 vCPUs (AMD EPYC), summing to 34 s.", "BoltzTraP2, band interpolation and Boltzmann transport (16 atoms, 13 bands, 3,680 irreducible k-points): 76 s on 32 vCPUs (AMD EPYC).", "Together these used 5.9 vCPU-hours."]}}